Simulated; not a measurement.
{"formula": "Sc2Zr5Al", "space_group": "Amm2", "property": "optical response and colour of a metal", "method": {"name": "r²SCAN", "program": "dft", "known_error": "In our tests on 21 metals, its reflectance near 633 nm missed the measured one by 4 percentage points in the median, but by 19 to 28 in copper, TiN and AuAl₂, and in an earlier test by 38 in VN."}, "notes": ["The spectrum is that of independent particles, without local fields or spin–orbit coupling. The free electrons' damping isn't calculated, but taken as 0.1 eV. The transitions between bands are smeared by 0.1 eV, and their lifetimes, which would smooth peaks and dips, are left out.", "A reflectance is a flat surface's at normal incidence, and the colour is that of its mirror reflection in daylight. They and ε are means over polarisations. The film is free-standing and has that mean ε, and the sunlight is AM1.5G. The sphere is far smaller than the wavelength, and a value for a range is a mean over photon energy.", "The lowest plasmon is taken as the first energy at which ε₁ rises through zero with an ε₂ under 2, or under 5 if that zero is sharp. The strongest peak of energy loss can lie far higher. Over 8 eV ε₁ often grazes zero, so the plasmon can be many eV wide, and another zero could have counted. Its energy hasn't been tested against measurement."], "structure": {"cell": {"a": 5.036, "b": 6.467, "c": 11.105}, "sites": [["Sc", "2a", 0, 0, 0], ["Sc", "2b", 0.5, 0, 0.338], ["Zr", "2a", 0, 0, 0.5082], ["Zr", "4d", 0, 0.2384, 0.7594], ["Zr", "4e", 0.5, 0.2439, 0.5847], ["Al", "2b", 0.5, 0, 0.8391]], "relaxed_in": "r²SCAN", "starting_structure": "a calculated one from the Open Quantum Materials Database"}, "values": {"unscreened_plasma_energy_of_free_electrons_eV": 2.0, "polarisation_of_plasmon_and_onset": "none, as they are those of the mean ε", "lowest_plasmon_eV": 15.2, "interband_onset_eV": null, "reflectance_percent": {"450 nm": 56, "550 nm": 56, "633 nm": 59, "650 nm": 59}, "permittivity_at_633_nm": {"ε1": -4.1, "ε2": 22}, "interband_ε2": {"0.5 eV": 90, "0.75 eV": 64, "1 eV": 49, "1.25 eV": 40, "1.5 eV": 30, "2 eV": 22, "3 eV": 15, "5 eV": 7.0}, "plasmonic_quality_−ε1/ε2_at_633_nm": 0.18, "colour_CIELAB": {"L*": 80, "a*": 0, "b*": 1, "C*": 1}, "sunlight_absorbed_by_an_opaque_piece_percent": 38, "daylight_through_a_10_nm_film_percent": 21, "width_of_hyperbolic_range_eV": 0.0, "absorption_of_a_small_sphere_in_water_um2_per_um3": {"400 to 700 nm": 14, "700 to 1350 nm": 4.3}, "mean_interband_ε2_from_800_to_2500_nm": 53}, "ground_state": {"method": "r²SCAN", "program": "dft", "energy_above_hull_meV_per_atom": 83, "magnetic_order": "none"}, "notes_on_the_results": {"notes": ["The mean ε₁ first rises through zero at 0.86 eV, but with an ε₂ of 55 that is too damped to count as a plasmon. The lowest zero that is sharp, or has little loss, is the plasmon at 15.20 eV.", "The mean ε₂ of the transitions between bands is already over 1 at 0.3 eV, the lowest energy that is looked at, so no onset is given. A clear window, in which it stays under 1 just above the plasmon, is looked for only where the plasmon lies under 5 eV.", "At 633 nm, depending on the polarisation, it reflects 64% along a, 57% along b and 55% along c, a contrast of 9 points.", "The absorption of a small sphere of it in water has no strong, clear peak between 0.5 and 5 eV, but rises to 72 μm² per μm³ by 5 eV. The sphere's plasmon needs ε₁ near −3.5 and a small ε₂.", "From 0.57 eV to 1.01 eV, ε₁ is negative for one polarisation and positive for another, and that is the widest of several such stretches. But to count as hyperbolic it has to be larger in size than ε₂ in both, and no such range is 0.05 eV wide. Within that stretch it comes nearest at 0.81 eV, where ε is 7.4 + 64i along a, −4.2 + 52i along b and −6.8 + 58i along c."]}, "run_times": {"this_property": ["r²SCAN single point with independent-particle optics (8 atoms, 336 k-points, 168-point k-mesh for the optics, 131 bands, k·p interpolation between the k-points): 88 s on 4 vCPUs (AMD EPYC)."]}}